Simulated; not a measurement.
{"formula": "BaTe2", "space_group": "Pnma", "property": "effective masses", "method": {"name": "r²SCAN+rVV10 without spin–orbit coupling or phonons, as the bare bands' conductivity masses, averaged over each edge's carriers at 300 K", "program": "Our DFT code and BoltzTraP2 26.3.1", "known_error": "In our tests against HSE06 with spin–orbit coupling, r²SCAN's mean masses were 8% off for the electrons of 12 semiconductors and 13% off for the holes of nine, which were mostly too light."}, "notes": ["A carrier's mass is the harmonic mean over directions.", "The distance to the next band is the least at one k-point, among the states within 0.1 eV of the edge.", "Spin–orbit coupling on its heavy atoms can change the masses markedly.", "Coordinates of k are in the reciprocal axes of the conventional cell.", "The remaining notes are on the crystal's structure and ground state.", "Without spin–orbit coupling, a narrow gap in r²SCAN+rVV10 of a compound of Sb, Te, Hg or Tl can be too wide as well as too narrow.", "With spin–orbit coupling a gap in r²SCAN+rVV10 is usually too narrow, so it needn't be nearer the real one than the gap without."], "caution": "The crystal's structure or ground state is in some doubt; see the notes after the results.", "structure": {"cell": {"a": 8.28, "b": 4.543, "c": 11.625}, "sites": [["Ba", "4c", 0.1851, 0.25, 0.1484], ["Te", "4c", 0.1018, 0.25, 0.455], ["Te", "4c", 0.1359, 0.25, 0.8416]], "relaxed_in": "r²SCAN+rVV10", "starting_structure": "a calculated one from the Alexandria database"}, "values": {"electron_mass_mₑ": 0.56, "electron_masses_by_direction_mₑ": {"along b": 0.28, "along a": 0.65, "along c": 4.0}, "electron_density_of_states_mass_mₑ": 1.5, "effective_density_of_conduction_states_at_300_K_per_cm3": 4.8e+19, "conduction_bottom_at": "zone-boundary point k = (0.5, 0, 0.5)", "distance_to_the_next_conduction_band_eV": 0.0, "hole_mass_mₑ": 0.45, "hole_masses_by_direction_mₑ": {"along b": 0.21, "along c": 0.88, "along a": 1.1}, "hole_density_of_states_mass_mₑ": 1.0, "effective_density_of_valence_states_at_300_K_per_cm3": 2.7e+19, "valence_top_at": "near k = (0, 0.15, 0)", "distance_to_the_next_valence_band_eV": 0.33}, "ground_state": {"method": "r²SCAN+rVV10", "program": "our DFT code", "energy_above_hull_meV_per_atom": 6, "magnetic_order": "none"}, "repeats": [{"of": "a calculation of effective masses", "report": ["Carrier masses, on the structure that our DFT code relaxed, by BoltzTraP2 on VASP's bands in r²SCAN+rVV10 without spin–orbit coupling, whose gap is 0.69 eV. They are averaged over the carriers in all of a band edge's valleys at 300 K, with one relaxation time. Below, k is in the reciprocal axes of the conventional cell.", "Electrons, whose edge lies at the zone-boundary point k = (0.5, 0, 0.5): 0.28 mₑ along b, 0.64 along a and 3.98 along c, with a harmonic mean of 0.55. Their density-of-states mass, with all bands and valleys, is 1.54 mₑ. Two bands meet at the edge.", "Holes, whose edge lies at a point near k = (0, 0.15, 0): 0.21 mₑ along b, 0.88 along c and 1.13 along a, with a harmonic mean of 0.44. Their density-of-states mass, with all bands and valleys, is 1.04 mₑ. At the edge's own wavevector, the next band lies 0.52 eV lower. Among the states within 0.1 eV of the edge, that vertical distance falls to about 0.33 eV.", "Each run chooses its own uniform k-mesh, which here has 120 points, so part of any difference from another run may be the mesh's."], "run_times": {"this_calculation": ["BoltzTraP2, band interpolation and Boltzmann transport (12 atoms, 7 bands, 658 irreducible k-points): 11 s on 4 vCPUs (Intel Xeon)."]}}], "notes_on_the_results": {"notes": ["Two bands meet at the conduction bottom.", "The remaining notes are on the crystal's structure and ground state.", "The crystal lies 6 meV per atom above another structure of this formula, one from the Materials Project in space group I4/mcm."]}, "run_times": {"this_property": ["Our DFT code, r²SCAN+rVV10 single point with band energies, 6 runs (12 atoms, 60 k-points): from 12 s (bands at 30 k-points) to 36 s (bands at 320 k-points) on 16 vCPUs (AMD EPYC), summing to 2.6 min.", "Our DFT code, r²SCAN+rVV10 single point with band energies (12 atoms, 60 k-points, bands at 1 k-point): 13 s on 4 vCPUs (AMD EPYC).", "BoltzTraP2, band interpolation and Boltzmann transport (12 atoms, 7 bands, 662 irreducible k-points): 11 s on 4 vCPUs (Intel Xeon).", "Together these used 43 vCPU-minutes."]}}